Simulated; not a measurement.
{"formula": "La2NiBi", "space_group": "Pnma", "property": "altermagnetism and spin splitting", "method": {"name": "r²SCAN+rVV10", "program": "dft", "known_error": "Its classing of a given order agreed with a second analysis for all 137 antiferromagnets in our tests, so it is as sure as the calculated order and structure."}, "notes": ["The values leave out spin–orbit coupling."], "caution": "The crystal's structure or ground state is in some doubt; see the notes after the results.", "structure": {"cell": {"a": 8.366, "b": 4.616, "c": 11.891}, "sites": [["La", "4c", 0.0392, 0.25, 0.1973], ["La", "4c", 0.2757, 0.25, 0.9494], ["Ni", "4c", 0.4445, 0.25, 0.5168], ["Bi", "4c", 0.1674, 0.25, 0.6565]], "relaxed_in": "r²SCAN+rVV10", "starting_structure": "a calculated one from the Open Quantum Materials Database"}, "values": {"is_altermagnet": false, "largest_spin_moment_within_a_sphere_μB": 0.07, "best_other_order_less_best_altermagnet_meV_per_magnetic_atom": -6.4}, "ground_state": {"method": "r²SCAN+rVV10", "program": "dft", "energy_above_hull_meV_per_atom": 0, "magnetic_order": "antiferromagnetic"}, "notes_on_the_results": {"notes": ["In the calculated order, spins are opposed in all of the La2–La2 pairs at 4.57 Å and in none at 4.62 Å. An element's sites are numbered as they come in the structure. The real crystal's pattern can be another.", "It isn't an altermagnet, since an inversion takes one spin's atoms to the other's, which makes the two spins' bands the same at every k-point. Of the orders that were searched, the best altermagnet lies 6.4 meV per magnetic atom higher. That compares the best order of each sort on the structure and k-points of the search's rougher runs, and so leaves out what each gains by relaxing.", "The remaining notes are on the crystal's structure and ground state.", "Only some starts reach its moments, and DFT often gives such a metal moments that the real one lacks, so this one's may not be real."]}}